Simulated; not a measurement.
{"formula": "BaMg5As4", "space_group": "P-3m1", "property": "point defect", "of": {"defect": "Mg on Ba's site"}, "method": {"name": "HSE06 supercell at one k-point, with the atoms held where r²SCAN left them after a search in PBEsol, and corrected for its size", "program": "VASP 6.6.1, with our DFT code for the band gap and the permittivities, and pydefect 0.10.1 for the correction"}, "notes": ["Charges from +2 to −2 were calculated, in a supercell of 70 atoms whose images lie 11.6 Å apart. There, at one mean-value k-point, away from Γ, VASP relaxed 18 defect structures with PBEsol, and then, with r²SCAN, the best at each charge that the defect held. A relaxation stops, often at its first step in the second functional, once it is predicted to gain under 4 meV more in the first or 8 meV in the second, and that gain is counted. One that runs out of steps may have up to 50 meV left. The size correction (after Kumagai and Oba) uses a static permittivity of 19.5 to 19.7 by axis.", "VASP then ran HSE06 on one of the defect's structures and on the perfect cell, with the atoms held. Those are the states that were stable in r²SCAN or might become so, and the hybrid hasn't tested any other charge. The valence-band top is the perfect cell's highest level, moved by r²SCAN's step from its k-point to the true top, and the gap of 1.4 eV is HSE06's by our DFT code.", "An electron that might trap itself beside it wasn't sought. Only the nearest neighbours are listed, so longer bonds may be left out.", "The remaining notes are on the crystal's structure and ground state.", "The gap in r²SCAN is typically 20 to 30% too narrow, by our tests."], "values": {"host_band_gap_eV": 1.38, "stable_charges": [0], "transition_levels": []}, "structure": {"cell": {"a": 4.373, "c": 14.499}, "sites": [["Ba", "1a", 0, 0, 0], ["Mg", "1b", 0, 0, 0.5], ["Mg", "2d", "1/3", "2/3", 0.2051], ["Mg", "2d", "1/3", "2/3", 0.6627], ["As", "2d", "1/3", "2/3", 0.3931], ["As", "2d", "1/3", "2/3", 0.8507]], "relaxed_in": "r²SCAN", "starting_structure": "a calculated one, made by putting other elements into a structure from the Materials Project or the Crystallography Open Database and relaxing it with the learned potential PET-OMat"}, "ground_state": {"method": "r²SCAN", "program": "our DFT code", "energy_above_hull_meV_per_atom": 27, "magnetic_order": "none"}, "notes_on_the_results": {"notes": ["The defect is neutral at every Fermi level, with no level found in the gap. No positive state was found to be stable in the gap. No negative state was found to be stable in the gap.", "Counting from the valence-band top, the study from r²SCAN's energies, in the same gap, has no level in the gap.", "At a charge of 0, it has 3 As at 2.66 Å and 3 Mg at 3.26 Å, where Ba had 6 As at 3.33 Å and 6 Mg at 3.90 Å (of which 3 Mg are now 4.68 Å away and 3 As are now 4.06 to 4.08 Å away), and lies 1.0 Å off the site."], "on_the_method": {"known_error": "This sort of defect wasn't checked systematically, but donors' levels deeper than 0.1 eV were 0.3 eV from measured ones on average, and anion vacancies' 0.5 eV."}}, "run_times": {"this_property": ["Our DFT code, r²SCAN single point (10 atoms, 54 k-points): 6 s on 4 vCPUs (AMD EPYC).", "Our DFT code, HSE06 single point with band energies (10 atoms, 72 k-points, bands at 1 k-point): 47 s on 16 vCPUs (AMD EPYC).", "Our DFT code, r²SCAN single point with band energies (10 atoms, 98 k-points, bands at 4 k-points): 7 s on 4 vCPUs (AMD EPYC).", "Our DFT code, r²SCAN DFPT Γ-point phonons, permittivity and Born charges with their ground state (10 atoms, 72 k-points, 300-point k-mesh for the density and further k-points of its own for the field's response): 47 s on 16 vCPUs (AMD EPYC).", "pydefect, finite-size charge corrections, 19 runs: 2 to 3 s each on 4 vCPUs (Intel Xeon), summing to 43 s.", "Its runs, timed or not, include those on the perfect crystal, and the semilocal search for the defect's structures."]}}